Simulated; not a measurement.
{"formula": "Ba2AgO2F", "space_group": "R-3m", "property": "elastic stiffness", "method": {"name": "r²SCAN, from the stresses under strains of about 1% with the atoms relaxed, at 0 K", "program": "dft", "known_error": "In our tests of r²SCAN on semiconductors and insulators without moments, the bulk modulus was typically 6% from the measured one (167 crystals), and the shear modulus 4%, mostly too high (57)."}, "notes": ["The constants are the independent ones, in Voigt's notation, with x along a and y in the plane of a and b.", "The first three moduli are a polycrystal's, as Hill's means of Reuss's and Voigt's bounds, and they give the sound speeds and the Debye temperature. The hydrostatic bulk modulus is a single crystal's, in the limit of zero pressure. The minimum conductivity is Cahill's estimate of what vibrations alone would carry in the same solid fully disordered, at high temperature, and isn't the crystal's.", "An elastically stable crystal can still have unstable vibrations.", "The remaining notes are on the crystal's structure and ground state.", "r²SCAN puts Cu's and Ag's filled d levels too high, so such a compound's gap is typically 0.8 to 1.5 eV too narrow, and can close."], "values": {"bulk_modulus_GPa": 50.2, "shear_modulus_GPa": 13.0, "young_modulus_GPa": 36.0, "poisson_ratio": 0.38, "elastically_stable": true, "elastic_constants_GPa": {"C11": 79.9, "C12": 50.2, "C13": 39.6, "C33": 52.3, "C44": 11.9, "C14": 0.6}, "density_g_per_cm3": 5.32, "hydrostatic_bulk_modulus_GPa": 48.0, "bulk_modulus_bounds_GPa": [48.0, 52.3], "shear_modulus_bounds_GPa": [12.8, 13.2], "universal_anisotropy_index": 0.24, "bulk_over_shear_modulus": 3.85, "young_moduli_along_x_y_z_GPa": [41.7, 41.7, 28.2], "linear_compressibilities_along_x_y_z_per_TPa": [3.46, 3.46, 13.9], "longitudinal_sound_speed_km_per_s": 3.56, "transverse_sound_speed_km_per_s": 1.57, "mean_sound_speed_km_per_s": 1.77, "debye_temperature_K": 186, "minimum_lattice_thermal_conductivity_W_per_m_K": 0.47}, "structure": {"cell": {"a": 4.186, "c": 26.774}, "sites": [["Ag", "3a", 0, 0, 0], ["Ba", "6c", 0, 0, 0.2297], ["O", "6c", 0, 0, 0.0757], ["F", "3b", 0, 0, 0.5]], "relaxed_in": "r²SCAN", "starting_structure": "a calculated one from the Alexandria database"}, "ground_state": {"method": "r²SCAN", "program": "dft", "energy_above_hull_meV_per_atom": 50, "magnetic_order": "none"}, "run_times": {"this_property": ["r²SCAN relaxation in a fixed cell for the elastic constants, 4 runs (6 atoms, 196 k-points): from 7 s (3 steps) to 12 s (4 steps) on 16 vCPUs (AMD EPYC), summing to 34 s.", "r²SCAN relaxation in a fixed cell for the elastic constants (6 atoms, 196 k-points, 2 steps): 9 s on 4 vCPUs (AMD EPYC).", "Together these used 9.7 vCPU-minutes."]}}